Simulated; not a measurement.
{"formula": "V5CrRu4", "space_group": "P4/mmm", "property": "magnetic moments under pressure", "method": {"name": "r²SCAN, from cells of slightly less and more volume with the shape and atoms relaxed, at 0 K", "program": "dft", "known_error": "In our tests of r²SCAN on three strongly magnetic metals, the net moment's fall with pressure was within 12% of the measured one in two of them, but three times too small in YFe₂, and in 29 crystals whose d ln m/d ln V was 1 or more, another meta-GGA found no magnetic order in half, and typically differed by a factor of two in the rest."}, "notes": ["The remaining notes are on the crystal's structure and ground state.", "r²SCAN puts the magnetic metals Cr, Fe and Co too low in energy beside many of their compounds, so one that has been made can seem unstable, most of all where that element is among its competing phases.", "r²SCAN can give a metal moments that are too large, or that the real one lacks, and can choose the wrong order."], "values": {"log_moment_slope_with_log_volume": 6.8, "hydrostatic_bulk_modulus_GPa": 215}, "structure": {"cell": {"a": 2.974, "c": 14.964}, "sites": [["V", "1a", 0, 0, 0], ["V", "2g", 0, 0, 0.2024], ["V", "2g", 0, 0, 0.4055], ["Cr", "1d", 0.5, 0.5, 0.5], ["Ru", "2h", 0.5, 0.5, 0.1006], ["Ru", "2h", 0.5, 0.5, 0.3027]], "relaxed_in": "r²SCAN", "starting_structure": "a calculated one from the Alexandria database"}, "ground_state": {"method": "r²SCAN", "program": "dft", "energy_above_hull_meV_per_atom": 20, "magnetic_order": "ferrimagnetic"}, "notes_on_the_results": {"notes": ["With 2% less and more volume (steps of 0.02 in ln V), and the shape and atoms relaxed, in the same magnetic order, the pressure changes by +4.55 and −4.05 GPa, which is a bulk modulus of 215 GPa. Each 1% of volume changes a by 0.34% and c by 0.31%.", "The integral of the spin density's size, which is 0.71 μB per atom, changes by −13.78% when squeezed and by +13.43% when stretched, so d ln m/d ln V is 6.80. The net moment changes by −0.120 and +0.112 μB per formula unit."]}, "run_times": {"this_property": ["r²SCAN relaxation in a fixed cell, 5 runs (10 atoms, 676 k-points, spin-polarised): from 16 s (1 step) to 46 s (5 steps) on 16 vCPUs (AMD EPYC), summing to 2.5 min."]}}